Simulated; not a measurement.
{"formula": "Zn2AlO2N", "space_group": "Cmc2_1", "property": "refractive index and optical absorption", "method": {"name": "r²SCAN by independent particles, moved to HSE06's gap, without excitons, local fields, phonons or spin–orbit coupling", "program": "dft", "known_error": "In our tests on 54 crystals with direct gaps over 1.2 eV, it missed the refractive index measured below the gap by 3% on average, while Abbe numbers were about a quarter too high, and absorption near the edge was often only half the measured."}, "notes": ["The onsets share the error of HSE06's gap. In our tests on 150 semiconductors to which it gave 1 to 4 eV, HSE06 missed the measured gap by 0.3 eV on average, and was up to about 1 eV too narrow in ionic ones.", "The remaining notes are on the crystal's structure and ground state.", "The gap of an oxide of Zn, Cd, In or tetravalent Sn in r²SCAN is often half the real one."], "values": {"refractive_index_at_long_wavelengths": 1.95, "electronic_permittivity": 3.8, "refractive_index_at_589_nm": 2.0, "refractive_index_at_589_nm_by_polarisation": {"along a": 2.0, "along b": 1.99, "along c": 2.01}, "birefringence_at_long_wavelengths": 0.012, "birefringence_at_589_nm": 0.016, "abbe_number": 23, "onset_of_direct_absorption_at_1_per_μm_eV": 3.36, "onset_above_band_gap_eV": 0.05, "onset_of_direct_absorption_at_10_per_μm_eV": 4.19, "direct_absorption_at_589_nm_per_μm": 0, "efficiency_of_an_ideal_solar_cell_0.5_μm_thick_by_direct_absorption_percent": 1.9}, "structure": {"cell": {"a": 9.463, "b": 5.531, "c": 5.169}, "sites": [["Zn", "8b", 0.1594, 0.1751, 0], ["Al", "4a", 0, 0.3406, 0.4963], ["O", "8b", 0.1551, 0.1761, 0.6045], ["N", "4a", 0, 0.3548, 0.1405]], "relaxed_in": "r²SCAN", "starting_structure": "a calculated one from the Alexandria database"}, "ground_state": {"method": "r²SCAN", "program": "dft", "energy_above_hull_meV_per_atom": 10, "magnetic_order": "none"}, "notes_on_the_results": {"notes": ["Every transition is moved up by 1.01 eV, which makes the least direct gap 3.31 eV, as in HSE06. That is also its band gap.", "The transition across r²SCAN's least direct gap, at Γ, is allowed: its Kane energy 2|p|²/m is 1.94 eV, as a mean over polarisations (0.00 along a, 0.00 along b and 5.8 along c). Another strong transition lies only 0.12 eV higher, and isn't counted.", "Some polarisation reaches 1 per μm at 3.32 eV, and at 3.57 eV all of them do, a spread of 0.26 eV. By axis, it is first reached at 3.57 eV along a, 3.43 eV along b and 3.32 eV along c.", "Up to 10 eV, the mean ε₂, smoothed, has a peak of 4.1 at 8.9 eV."]}, "run_times": {"this_property": ["HSE06 single point with band energies (12 atoms, 105 k-points, bands at 4 k-points): 28 s on 16 vCPUs (AMD EPYC).", "r²SCAN single point with independent-particle optics, 2 runs (12 atoms, 120 k-points): 13 s (1 k-point for the optics, 17 empty bands) and 3.6 min (32 empty bands) on 4 vCPUs (AMD EPYC).", "Together these used 23 vCPU-minutes."]}}